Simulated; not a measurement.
{"material": "amorphous SiO₂/largely crystalline HfO₂ with an oxide layer of 50% Be and 50% La, at 3.6×10¹⁴ cations/cm²", "family": "thinner and thicker dipole layers between amorphous silica and largely crystalline hafnia", "design": {"dopant": "La", "codopant": "Be", "share": 50, "cations": 4}, "added_cations_1e14_per_cm2": {"Be": 1.81, "La": 1.81}, "method": "Learned potentials made this structure. NEP89 quenched the two films, and PET-MAD relaxed them, and then, with every mass set to 25 u, melted the middle of the stack at 5000 K, held it at 3200 K for 4.5 ps, cooled it to 1400 K in 9 ps and then to 100 K, and relaxed it. r²SCAN at 500 eV (PAW, Γ point, dipole correction) then relaxed it for up to 12 steps, towards 0.12 eV/Å. Atoms tagged 0 stayed where the potentials put them, and those tagged 2 moved as one body. The undoped stacks' and crystalline oxides' values were calculated beforehand in the DFT code, with the same PAW files. A threshold shift is the vacuum step of a blank, which is the same stack with a layer of HfO₂, less this stack's. The blank's layer has as many cations as this one. What HSE06 adds to the blank is taken from a blank with eight. No cell was tested for whether bonds still join the silica to the hafnia.", "check_against_measurements": "At this dose the method failed its check. With La, Al and Y, mean shifts from the blank were 0.165 V off, where predicting no shift gives 0.166, though the three came out in the measured order. From the stack with no layer, which wasn't the check's zero, they were 0.05 V off. The measured values were interpolated or scaled from other doses, and the other elements and quantities are unchecked at this one. No measured shift was compared for Be. Measured with La alone, in other stacks: −55 mV for each 10¹⁴/cm² (Suarez-Segovia et al., IEEE Electron Device Letters), and −0.35 V from a cap of unknown dose (Sato et al., VLSI Symposium 2008).", "limits": "There is no silicon channel, gate metal or fixed charge, and the layer was put at the interface by hand. The potentials have no explicit long-range electrostatics. PET-MAD's energies favour large dipoles more than r²SCAN's do, so it probably exaggerates differences between layers. The slab's free faces can set its gap. The melt's height is fixed by an assumed volume for each oxide, which the added thickness mostly repeats.", "note": "This is one small glass. Its step scatters from glass to glass by 0.6 to 1.2 V, depending on the layer, so only the mean of many is a prediction. A state's shares are as the DFT code divides it among the atoms, and another division would give other shares.", "zero_of_the_shifts": "The blank only adds HfO₂ to HfO₂, which should shift nothing, yet its vacuum step lies 0.21 ± 0.05 V from that of the stack with no layer, for an unknown cause. So the zero of these shifts is unsure by about that much, and those from the blank were mostly more negative than the measured ones.", "threshold_shift_of_all_cells_V": {"mean": -0.301, "standard_error": 0.077, "cells": 127, "mean_from_the_stack_with_no_layer": -0.089}, "r2SCAN": {"vacuum_step_hafnia_less_silica_eV": -0.667, "slab_gap_eV": 4.269, "highest_filled_state_shares": {"O": 0.94, "Si": 0.0, "Hf": 0.05, "Be": 0.0, "La": 0.0}, "lowest_empty_state_shares": {"O": 0.4, "Si": 0.0, "Hf": 0.6, "Be": 0.0, "La": 0.0}, "threshold_shift_V": -0.747, "largest_force_left_eV_per_angstrom": 0.19, "dopants": {"Be": {"effective_coordination_number": 3.19, "oxygen_bond_angstrom": 1.582, "share_of_its_oxygens_on_Si": 0.86, "share_of_its_oxygens_on_Hf": 0.29}, "La": {"effective_coordination_number": 4.11, "oxygen_bond_angstrom": 2.383, "share_of_its_oxygens_on_Si": 0.55, "share_of_its_oxygens_on_Hf": 0.64}}, "Si_O_Si_bridges": 42, "oxygens_on_one_Si": 11, "O_O_bonds": 0}, "structure_from_the_learned_potentials": {"cell_angstrom": [10.5, 10.5, 27.0], "elements": "O O O O O Si Si Si Si O Si Si O O O O O O O O Si Si O O Si Si O O O O Si O O Si Si O O Si O O Si Si Si Si O Si O O O O O O Si Si O O O Si O O O O O Si O O O O O Si O O Hf O Hf Hf Hf Hf O O O O O O O O O O O Hf O O O O O O O O O O O O O O Hf Hf Hf O O O O O Hf Hf Hf O O O O O Hf Hf Hf Hf Hf Hf O Hf O Hf Hf O O O O O Hf Hf O O Hf O O O O Be La O O Be La O O", "tags": "011010011110010011100101011000111100001111111011100001110000000000111001221111211121211221222121121212211212212121211212122122221122111121222112111111111", "positions_angstrom": [[1.5, 6.109, 8.369], [8.597, 2.153, 11.778], [0.424, 1.662, 11.175], [9.453, 1.032, 5.042], [9.552, 7.423, 12.418], [4.208, 8.184, 6.047], [9.647, 2.476, 5.837], [9.217, 8.323, 11.119], [10.167, 7.694, 13.923], [3.699, 9.257, 10.057], [7.191, 4.793, 9.263], [3.072, 6.487, 8.236], [7.533, 4.379, 7.739], [7.659, 8.439, 10.803], [8.498, 3.562, 5.424], [2.8, 2.696, 7.361], [2.44, 1.447, 9.75], [9.927, 4.417, 12.402], [5.407, 7.41, 11.431], [9.347, 2.106, 7.4], [7.524, 4.675, 6.152], [8.619, 3.917, 11.676], [7.769, 8.031, 7.481], [2.653, 1.846, 12.468], [6.704, 9.218, 7.511], [0.428, 7.322, 8.689], [9.586, 9.889, 11.466], [3.265, 4.152, 5.277], [8.193, 6.123, 5.768], [9.105, 8.671, 5.241], [1.931, 1.076, 11.27], [4.713, 0.576, 13.78], [8.973, 0.787, 9.523], [5.608, 1.094, 12.511], [9.963, 10.041, 5.554], [0.976, 9.902, 5.034], [5.645, 8.907, 6.326], [2.952, 1.328, 8.226], [5.324, 2.61, 12.087], [1.841, 9.972, 11.512], [6.395, 7.652, 10.233], [2.346, 8.639, 10.698], [9.528, 0.942, 11.007], [5.587, 4.116, 11.604], [9.782, 7.421, 9.862], [2.338, 2.895, 5.805], [5.537, 0.316, 11.049], [3.813, 6.551, 9.626], [6.873, 6.39, 9.355], [3.351, 7.867, 7.4], [0.69, 3.065, 5.673], [9.98, 10.101, 7.176], [4.397, 5.188, 5.915], [4.861, 10.239, 9.706], [5.956, 9.045, 9.046], [7.138, 4.458, 12.308], [5.934, 4.643, 5.712], [2.359, 10.478, 5.649], [3.961, 5.355, 7.484], [3.424, 9.337, 5.227], [2.252, 0.192, 7.282], [2.692, 1.472, 5.055], [4.458, 0.77, 8.49], [8.807, 7.499, 6.374], [10.143, 7.243, 7.237], [4.354, 6.725, 5.3], [1.403, 8.475, 9.343], [8.517, 4.329, 10.106], [5.941, 4.058, 9.996], [9.003, 0.622, 7.957], [7.481, 0.161, 7.528], [2.551, 7.343, 11.641], [3.88, 4.996, 21.537], [5.03, 3.245, 21.962], [5.44, 8.484, 17.771], [5.526, 3.343, 16.206], [10.492, 6.521, 16.548], [10.216, 0.034, 15.593], [10.28, 3.255, 21.966], [1.31, 6.737, 18.358], [3.752, 7.167, 17.584], [1.643, 3.059, 18.097], [2.588, 3.253, 21.912], [0.88, 6.648, 14.233], [5.35, 4.997, 20.148], [4.023, 1.778, 16.393], [7.06, 0.942, 13.258], [5.349, 8.498, 20.145], [10.276, 10.254, 21.961], [3.138, 2.001, 14.492], [7.835, 10.252, 21.911], [7.877, 8.502, 19.954], [5.351, 1.5, 20.143], [6.698, 5.063, 15.986], [2.585, 10.25, 21.908], [1.324, 10.338, 18.36], [1.567, 5.107, 16.444], [2.629, 1.505, 19.953], [9.684, 1.701, 17.078], [2.627, 8.504, 19.949], [8.31, 10.15, 16.198], [5.027, 10.249, 21.958], [5.025, 6.747, 21.96], [4.404, 4.142, 17.598], [6.667, 10.166, 14.987], [1.215, 10.255, 20.435], [2.726, 1.213, 17.783], [7.878, 5.001, 19.956], [10.276, 6.751, 21.962], [7.255, 8.837, 13.723], [7.833, 6.755, 21.911], [9.076, 7.083, 15.012], [6.469, 3.249, 20.436], [7.801, 1.294, 17.667], [1.219, 3.255, 20.437], [4.361, 5.105, 11.954], [6.418, 6.761, 18.319], [7.88, 1.504, 19.955], [6.537, 10.214, 18.297], [7.837, 3.252, 21.913], [2.912, 5.309, 17.882], [3.878, 8.498, 21.534], [9.128, 8.502, 21.539], [7.775, 5.243, 17.728], [6.465, 6.748, 20.437], [9.131, 5.001, 21.54], [2.584, 6.754, 21.904], [3.883, 1.498, 21.537], [9.511, 4.513, 16.6], [0.503, 3.205, 16.371], [6.466, 10.25, 20.436], [0.1, 8.504, 20.149], [6.685, 1.643, 16.014], [7.011, 3.21, 18.123], [9.568, 1.357, 14.282], [10.46, 9.25, 14.093], [9.132, 1.504, 21.54], [2.164, 8.554, 17.837], [0.101, 1.507, 20.149], [2.629, 4.999, 19.951], [1.214, 6.753, 20.433], [0.724, 8.498, 16.473], [3.783, 9.829, 17.699], [0.099, 5.003, 20.147], [9.075, 6.698, 17.837], [8.46, 1.548, 13.322], [6.886, 6.79, 14.176], [4.39, 3.522, 14.567], [1.53, 3.316, 14.573], [4.027, 6.58, 11.147], [1.629, 4.982, 12.926], [5.808, 8.535, 15.855], [1.578, 1.13, 15.967]]}, "structure_after_r2SCAN": {"cell_angstrom": [10.5, 10.5, 27.0], "elements": "O O O O O Si Si Si Si O Si Si O O O O O O O O Si Si O O Si Si O O O O Si O O Si Si O O Si O O Si Si Si Si O Si O O O O O O Si Si O O O Si O O O O O Si O O O O O Si O O Hf O Hf Hf Hf Hf O O O O O O O O O O O Hf O O O O O O O O O O O O O O Hf Hf Hf O O O O O Hf Hf Hf O O O O O Hf Hf Hf Hf Hf Hf O Hf O Hf Hf O O O O O Hf Hf O O Hf O O O O Be La O O Be La O O", "tags": "011010011110010011100101011000111100001111111011100001110000000000111001221111211121211221222121121212211212212121211212122122221122111121222112111111111", "positions_angstrom": [[1.5, 6.109, 8.369], [8.467, 2.065, 11.878], [0.273, 1.65, 11.096], [9.453, 1.032, 5.042], [9.216, 7.35, 12.257], [4.208, 8.184, 6.047], [9.647, 2.476, 5.837], [9.086, 8.332, 11.009], [9.566, 7.6, 13.823], [3.64, 9.31, 10.085], [7.152, 4.732, 9.276], [3.072, 6.487, 8.236], [7.533, 4.379, 7.739], [7.578, 8.534, 10.544], [8.498, 3.562, 5.424], [2.8, 2.696, 7.361], [2.328, 1.432, 9.686], [9.762, 4.354, 12.524], [5.378, 7.433, 11.393], [9.347, 2.106, 7.4], [7.524, 4.675, 6.152], [8.51, 3.832, 11.742], [7.769, 8.031, 7.481], [2.509, 1.815, 12.323], [6.704, 9.218, 7.511], [0.429, 7.324, 8.676], [9.471, 9.868, 11.448], [3.265, 4.152, 5.277], [8.193, 6.123, 5.768], [9.105, 8.671, 5.241], [1.766, 1.049, 11.161], [4.402, 0.412, 13.574], [8.857, 0.8, 9.515], [5.409, 1.05, 12.451], [9.963, 10.041, 5.554], [0.976, 9.902, 5.034], [5.645, 8.907, 6.326], [2.952, 1.328, 8.226], [5.137, 2.592, 12.101], [1.681, 9.955, 11.464], [6.322, 7.635, 10.155], [2.301, 8.647, 10.698], [9.375, 0.919, 11.017], [5.516, 4.059, 11.583], [9.76, 7.446, 9.803], [2.338, 2.895, 5.805], [5.534, 0.339, 10.97], [3.817, 6.558, 9.622], [6.83, 6.331, 9.358], [3.351, 7.867, 7.4], [0.69, 3.065, 5.673], [9.98, 10.101, 7.176], [4.397, 5.188, 5.915], [4.83, 10.222, 9.679], [5.84, 9.002, 8.966], [7.023, 4.354, 12.318], [5.934, 4.643, 5.712], [2.359, 10.478, 5.649], [3.961, 5.355, 7.484], [3.424, 9.337, 5.227], [2.252, 0.192, 7.282], [2.692, 1.472, 5.055], [4.458, 0.77, 8.49], [8.807, 7.499, 6.374], [10.143, 7.243, 7.237], [4.354, 6.725, 5.3], [1.409, 8.466, 9.312], [8.441, 4.235, 10.16], [5.871, 3.995, 9.973], [9.003, 0.622, 7.957], [7.481, 0.161, 7.528], [2.583, 7.392, 11.654], [3.01, 4.642, 21.255], [4.16, 2.892, 21.68], [4.617, 8.136, 17.463], [4.813, 3.067, 16.058], [9.676, 6.143, 16.268], [9.589, -0.37, 15.823], [9.41, 2.901, 21.684], [0.472, 6.324, 18.051], [2.905, 6.785, 17.247], [0.873, 2.783, 17.76], [1.718, 2.899, 21.63], [0.359, 6.7, 14.227], [4.481, 4.643, 19.866], [3.394, 1.416, 16.228], [6.808, 0.836, 13.263], [4.48, 8.144, 19.863], [9.407, 9.9, 21.679], [2.53, 1.67, 14.354], [6.965, 9.899, 21.629], [7.007, 8.148, 19.672], [4.481, 1.146, 19.861], [5.938, 4.76, 15.745], [1.715, 9.896, 21.626], [0.49, 10.003, 18.055], [0.79, 4.758, 15.966], [1.759, 1.151, 19.671], [8.964, 1.347, 17.128], [1.758, 8.15, 19.667], [7.601, 9.876, 16.117], [4.157, 9.895, 21.676], [4.155, 6.393, 21.678], [3.604, 3.829, 17.399], [6.029, 9.93, 14.806], [0.346, 9.901, 20.153], [1.988, 0.88, 17.542], [7.008, 4.647, 19.674], [9.406, 6.397, 21.68], [6.687, 8.664, 13.544], [6.963, 6.401, 21.629], [8.419, 6.79, 14.701], [5.599, 2.895, 20.154], [7.02, 0.964, 17.487], [0.349, 2.901, 20.155], [4.445, 5.176, 12.018], [5.575, 6.418, 18.041], [7.01, 1.15, 19.673], [5.679, 9.875, 18.023], [6.967, 2.898, 21.631], [2.008, 4.853, 17.568], [3.008, 8.144, 21.252], [8.258, 8.148, 21.257], [6.973, 4.944, 17.489], [5.595, 6.395, 20.155], [8.261, 4.647, 21.258], [1.714, 6.4, 21.622], [3.013, 1.145, 21.255], [8.734, 4.178, 16.36], [-0.405, 2.743, 15.998], [5.596, 9.896, 20.154], [-0.77, 8.15, 19.867], [6.011, 1.402, 15.806], [6.158, 2.899, 17.9], [9.124, 1.412, 14.598], [9.65, 9.184, 14.078], [8.262, 1.15, 21.258], [1.379, 8.165, 17.6], [-0.769, 1.154, 19.867], [1.759, 4.645, 19.669], [0.344, 6.399, 20.151], [-0.188, 8.201, 16.366], [2.963, 9.461, 17.467], [-0.771, 4.649, 19.865], [8.237, 6.407, 17.528], [8.179, 1.46, 13.455], [6.15, 6.612, 13.885], [3.564, 3.341, 14.47], [0.906, 2.827, 14.363], [3.966, 6.599, 11.154], [1.374, 4.827, 13.393], [5.057, 8.285, 15.568], [0.948, 0.728, 15.79]]}, "run_times": ["melt and quench of 2 cells with the learned potential PET-MAD, 64 runs (153 atoms): 1,815 to 4,744 s each on 4 vCPUs (AMD EPYC, Intel Xeon).", "r²SCAN relaxation, 127 runs (153 atoms): 96 to 649 s each on 16 vCPUs (AMD EPYC, Intel Xeon).", "HSE06 single point, 4 runs (153 atoms): 370 to 755 s each on 16 vCPUs (AMD EPYC, Intel Xeon)."]}